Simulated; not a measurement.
{"formula": "GeAsSe", "space_group": "Pnna", "property": "large polarons", "method": {"name": "r²SCAN+rVV10, by Fröhlich's model and Feynman's solution of it, from the band masses, the Born charges and the vibrations at Γ, with the response to a field in r²SCAN", "program": "dft", "known_error": "In our tests on six simple semiconductors and halides, the electrons' coupling lay within 20% of the value that follows from measurements in five (listed by Devreese, arXiv:cond-mat/0004497) and was half of it in CuCl (whose measured phonon we took from memory), and holes, edges of d or f bands and compounds of Pb, Bi or Po weren't tested."}, "notes": ["Spin–orbit coupling is left out. Where the edge is made of the p, d or f levels of As or Se, it can change a mass severalfold, and the other values change with the mass.", "Masses are in electron masses, at the polar phonons' energy from each band edge, and α is the Fröhlich coupling. The model leaves out short-range forces, which can trap a carrier whatever its α.", "Here k is in the reciprocal vectors of the cell that is given.", "The remaining notes are on the crystal's structure and ground state.", "The gap in r²SCAN+rVV10 is typically 20 to 30% too narrow, by our tests."], "values": {"electron_frohlich_coupling": null, "electron_polaron_binding_meV": null, "electron_polaron_mass_m_e": null, "hole_frohlich_coupling": null, "hole_polaron_binding_meV": null, "hole_polaron_mass_m_e": null, "mean_longitudinal_polar_phonon_meV": null}, "structure": {"cell": {"a": 5.085, "b": 10.188, "c": 11.907}, "sites": [["Ge", "4c", 0.25, 0, 0.2343], ["Ge", "4d", 0.7052, 0.25, 0.25], ["As", "8e", 0.0785, 0.5855, 0.8688], ["Se", "8e", 0.0716, 0.6566, 0.39]], "relaxed_in": "r²SCAN+rVV10", "starting_structure": "a measured one from the Crystallography Open Database"}, "ground_state": {"method": "r²SCAN+rVV10", "program": "dft", "energy_above_hull_meV_per_atom": 0, "magnetic_order": "none"}, "notes_on_the_results": {"notes": ["A polar vibration is so soft that the coupling depends on small errors in the forces. The lowest polar one lies at 41 cm⁻¹, and its kinetic energy is 51% Se, 32% As and 17% Ge.", "ε∞ is 8.72 and ε₀ is 10.8, and 1/ε∞ − 1/ε₀, as a mean over directions, is 0.0208. The longitudinal polar modes that screen most lie between 5 and 35 meV. One mean stands for them only roughly. Of all this, only ε∞ counts as a value.", "Electrons, at a point near k = (0.26, 0.35, 0.5): the conductivity mass is 0.48, and α uses ⟨√m⟩² = 0.48. Summed over the polar modes, α is 0.44, and with a mean phonon of 17 meV the length √(ħ/2mω) is 21.6 Å. The polaron is bound by 7.4 meV, and its mass is 0.51. Another valley, 0.06 eV further from the gap, is left out. None of these numbers for the electrons counts as a value, since they rest on that soft vibration.", "Holes, at a point near k = (0.29, 0, 0): the conductivity mass is 0.93, and α uses ⟨√m⟩² = 0.94. Summed over the polar modes, α is 0.60, and with a mean phonon of 17 meV the length √(ħ/2mω) is 15.4 Å. The polaron is bound by 10.3 meV, and its mass is 1.0. None of these numbers for the holes counts as a value, since they rest on that soft vibration."]}, "run_times": {"this_property": ["r²SCAN+rVV10 finite-difference Γ-point phonons with their ground state (24 atoms, 36 k-points): 22 min on 16 vCPUs (Intel Xeon).", "r²SCAN DFPT permittivity and Born charges with their ground state (24 atoms, 36 k-points, 432-point k-mesh for the field's response in a reduced basis): 17 min on 16 vCPUs (Intel Xeon).", "r²SCAN+rVV10 single point with band energies, 5 runs (24 atoms, 16 k-points): from 19 s (bands at 10 k-points) to 59 s (bands at 197 k-points) on 16 vCPUs, summing to 3.4 min.", "r²SCAN+rVV10 single point with band energies, 4 runs (24 atoms, 16 k-points): from 55 s (bands at 4 k-points) to 64 s (bands at 1 k-point) on 4 vCPUs (Intel Xeon), summing to 3.9 min.", "Together these used 11 vCPU-hours."]}}